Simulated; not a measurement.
{"formula": "C19H14ClCuN3O", "space_group": "P-1", "property": "orbital make-up of the electronic states", "method": {"name": "r²SCAN+rVV10, with Löwdin's projections of the states", "program": "our DFT code", "known_error": "In our tests on 61 crystals, our DFT code and VASP agreed within 0.05 eV on a centre and 1 point on a share nine times in ten, but another choice of orbitals often changes a share by 10 to 60% of itself, and typically moves a centre by 0.1 eV, or by 0.3 for an early metal's d and 0.7 for a metal's p."}, "notes": ["Our DFT code projects the states on free atoms' orbitals, made orthogonal by Löwdin's method, and our own script averages over energy, so counts and shares are approximate.", "A shell's centre is the mean energy of the middle 80% of its filled states, over all its element's atoms, and its marks are the means around their 10% and 90% points. Its count includes its share of the bonds, so a formally empty shell has one too.", "Energies are from the valence-band top, and states are counted down to −12 eV. A shell may have gaps between its marks, so its centre is a mean and needn't be a level. Weight in a distant band can pull a mark far out, and the centre too.", "The shares of the highest filled and the lowest empty state are means over any states that are degenerate with them. Those within 0.3 eV can differ, since a flatter band nearby can outweigh that state.", "The rest of the states lies in shells that aren't named, such as most elements' outer s, or in no orbital, as between the atoms. Most metals' empty p shells aren't projected on, so their neighbours' counts and shares take in part of that weight.", "The remaining notes are on the crystal's structure and ground state.", "r²SCAN binds monovalent Cu in oxides too weakly against divalent Cu and the metal, by about 0.1 eV for each Cu atom in our test against measurement. So it makes Cu₂O unstable against CuO and Cu, though the real one is stable. r²SCAN binds monovalent Cu in halides too weakly against divalent Cu and the metal, by 0.3 to 0.5 eV for each Cu atom in our tests against measurement. So it makes the real CuCl, CuBr and CuI unstable, and halides with less Cu too stable.", "Without a U, the gap in r²SCAN+rVV10 of a compound with moments on an open d shell can be several times too narrow.", "r²SCAN+rVV10 can choose the wrong magnetic order, or give one to a crystal that really has none."], "caution": "Some of these results are doubtful; see the notes after them.", "values": {"filled_shells": {"N 2p": {"electrons_per_atom": 3.4, "centre_eV": -5.2, "lower_mark_eV": -9.9, "upper_mark_eV": -1.0}, "H 1s": {"electrons_per_atom": 0.7, "centre_eV": -6.13, "lower_mark_eV": -10.1, "upper_mark_eV": -3.4}, "Cu 3d": {"electrons_per_atom": 9.3, "centre_eV": -2.41, "lower_mark_eV": -4.4, "upper_mark_eV": -0.8}, "C 2p": {"electrons_per_atom": 2.8, "centre_eV": -5.14, "lower_mark_eV": -9.8, "upper_mark_eV": -1.4}, "O 2p": {"electrons_per_atom": 4.6, "centre_eV": -4.43, "lower_mark_eV": -7.9, "upper_mark_eV": -1.0}, "Cl 3p": {"electrons_per_atom": 5.6, "centre_eV": -2.29, "lower_mark_eV": -3.8, "upper_mark_eV": -0.8}}, "shares_within_0.3_eV_of_the_valence_band_top_percent": {"C 2p": 39, "N 2p": 25, "Cu 3d": 15, "O 2p": 8, "Cl 3p": 8, "the rest": 5}, "shares_within_0.3_eV_of_the_conduction_band_bottom_percent": {"Cu 3d": 38, "N 2p": 24, "C 2p": 17, "O 2p": 7, "Cl 3p": 6, "H 1s": 1, "the rest": 8}, "shares_of_the_highest_filled_state_percent": {"C 2p": 46, "N 2p": 26, "Cu 3d": 10, "O 2p": 8, "Cl 3p": 6, "H 1s": 1, "the rest": 4}, "shares_of_the_lowest_empty_state_percent": {"Cu 3d": 51, "N 2p": 19, "Cl 3p": 8, "O 2p": 6, "C 2p": 5, "H 1s": 1, "the rest": 9}, "other_spins_edge_below_the_valence_band_top_eV": 0.05, "other_spins_edge_above_the_conduction_band_bottom_eV": 0.22, "top_and_bottom_have_opposite_spins": true}, "structure": {"cell": {"a": 7.057, "b": 10.104, "c": 12.268, "alpha": 101, "beta": 93.75, "gamma": 107.52}, "sites": [["N", "2i", 0.1263, 0.0499, 0.3375], ["N", "2i", 0.1596, 0.0209, 0.798], ["N", "2i", 0.2011, 0.1232, 0.266], ["H", "2i", 0.0587, 0.6622, 0.3647], ["H", "2i", 0.115, 0.4263, 0.1986], ["H", "2i", 0.11, 0.6257, 0.1076], ["H", "2i", 0.1017, 0.1316, 0.5593], ["H", "2i", 0.1529, 0.4683, 0.4268], ["H", "2i", 0.2066, 0.3317, 0.9387], ["H", "2i", 0.2007, 0.7306, 0.7587], ["H", "2i", 0.2346, 0.9136, 0.4625], ["H", "2i", 0.3801, 0.7529, 0.1942], ["H", "2i", 0.4138, 0.0817, 0.912], ["H", "2i", 0.4106, 0.5244, 0.5899], ["H", "2i", 0.4564, 0.2775, 0.6284], ["H", "2i", 0.4938, 0.969, 0.624], ["H", "2i", 0.474, 0.5059, 0.0992], ["Cu", "2i", 0.0391, 0.098, 0.1244], ["C", "2i", 0.0269, 0.4423, 0.8713], ["C", "2i", 0.0248, 0.5539, 0.8204], ["C", "2i", 0.0702, 0.0325, 0.7002], ["C", "2i", 0.1741, 0.687, 0.4352], ["C", "2i", 0.1751, 0.1254, 0.6375], ["C", "2i", 0.2063, 0.4186, 0.8988], ["C", "2i", 0.202, 0.6423, 0.7965], ["C", "2i", 0.2271, 0.5781, 0.47], ["C", "2i", 0.2716, 0.8278, 0.4905], ["C", "2i", 0.3515, 0.097, 0.834], ["C", "2i", 0.3727, 0.2051, 0.676], ["C", "2i", 0.3723, 0.6096, 0.5616], ["C", "2i", 0.386, 0.2165, 0.2807], ["C", "2i", 0.3843, 0.5091, 0.8779], ["C", "2i", 0.384, 0.6213, 0.8265], ["C", "2i", 0.4209, 0.2808, 0.1859], ["C", "2i", 0.419, 0.8595, 0.5808], ["C", "2i", 0.464, 0.1897, 0.7749], ["C", "2i", 0.4687, 0.7507, 0.6187], ["O", "2i", 0.2784, 0.2538, 0.1076], ["Cl", "2i", 0.1622, 0.8985, 0.0249]], "relaxed_in": "r²SCAN+rVV10", "starting_structure": "a measured one from the Crystallography Open Database"}, "ground_state": {"method": "r²SCAN+rVV10", "program": "our DFT code", "energy_above_hull_meV_per_atom": 256, "magnetic_order": "ferromagnetic", "kind_of_order_is_decided_in_this_method": false}, "notes_on_the_results": {"notes": ["What a shell has below the lowest energy that is counted, as in the 2s bands of N, O and F, is left out, so its count can be short. That limit may run through a band here, so the marks and centres of H 1s may depend on it.", "The remaining notes are on the crystal's structure and ground state.", "The magnetic order is undecided, since the lowest states are too close to rank with confidence.", "The gap depends on the order: in r²SCAN+rVV10 and on the same k-points, another state, with opposed spins and no net moment, has a gap that is 0.06 eV wider."]}, "run_times": {"this_property": ["Our DFT code, r²SCAN+rVV10 single point with density of states (78 atoms, 36 k-points, 270-point k-mesh for the density of states, spin-polarised): 14 min on 16 vCPUs (Intel Xeon)."]}}